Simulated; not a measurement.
{"formula": "ZrNi", "space_group": "Cmcm", "property": "surface energy and work function", "of": {"face": "(0 1 0)", "termination": "Zr, with Ni at 0.55 Å beneath it as cut"}, "method": {"name": "r²SCAN on a slab", "program": "dft", "known_error": "In our r²SCAN tests, work functions were 0.2 eV too low on average and up to 0.7 (37 faces of 16 crystals), and five elements' mean surface energies within 21% of measurement; compounds' are untested."}, "notes": ["The slab has no spin, so any moment that Ni would take up at the face is left out.", "The surface stress is rough: in our test on one face of a metal, it went from 0.8 to 1.9 N/m with the mesh and the thickness.", "The cut breaks 30.3 Zr–Zr (3.43 Å) and 15.1 Zr–Ni (2.79 Å) bonds per nm², for the two new faces together.", "The slab is bare and stoichiometric. A learned potential (PET-OMat) chose its cut and starting positions, from which r²SCAN relaxed it. A reconstruction may have been missed, and no other thickness was tried."], "values": {"surface_energy_J_per_m2": 1.65, "work_function_eV": 3.64, "tensile_surface_stress_averaged_over_directions_N_per_m": 2.1, "outer_atoms_move_out_from_slab_middle_A": {"Zr": -0.05}}, "structure": {"cell": {"a": 3.266, "b": 10.023, "c": 4.043}, "sites": [["Zr", "4c", 0, 0.1381, 0.25], ["Ni", "4c", 0, 0.4169, 0.25]], "relaxed_in": "r²SCAN", "starting_structure": "a measured one from the Crystallography Open Database", "slab": {"atoms": 12, "thickness_A": 15.0, "surface_cell": {"a": 3.27, "b": 4.04, "gamma": 90.0}}}, "ground_state": {"method": "r²SCAN", "program": "dft", "energy_above_hull_meV_per_atom": 0, "magnetic_order": "none"}, "run_times": {"this_property": ["The learned potential PET-OMat, first guess at the structure, which DFT may not use (4 atoms): 7 s on 4 vCPUs (AMD EPYC).", "The learned potential PET-OMat, screening and relaxations of candidate slabs, 3 runs (at most 112 atoms): from 32 s (1 face) to 82 s (12 faces) on 16 vCPUs, summing to 2.5 min.", "r²SCAN relaxation in a fixed cell (12 atoms, 108 k-points, cell with vacuum, 5 steps): 41 s on 4 vCPUs (Intel Xeon 6975P-C).", "r²SCAN relaxation in a fixed cell (20 atoms, 72 k-points, cell with vacuum, 4 steps): 29 s on 16 vCPUs (AMD EPYC).", "r²SCAN single point (12 atoms, 238 k-points, cell with vacuum): 28 s on 4 vCPUs (AMD EPYC 9R45).", "r²SCAN single point (20 atoms, 153 k-points, cell with vacuum): 29 s on 16 vCPUs (AMD EPYC).", "r²SCAN single point, 3 runs: from 71 s (16 atoms, 289 k-points, cell with vacuum) to 94 s (4 atoms, 3,094 k-points) on 4 vCPUs, summing to 4.2 min.", "r²SCAN single point (4 atoms, 17×17×17 k-mesh): 7 s on 16 vCPUs (AMD EPYC).", "r²SCAN relaxation in a fixed cell (16 atoms, 84 k-points, cell with vacuum, 5 steps): 2.5 min on 4 vCPUs (Intel Xeon Platinum 8488C).", "Together these used 90 vCPU-minutes.", "These runs were for 3 cuts of its faces together."]}}